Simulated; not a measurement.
{"subject": "2H-MoTe₂ with S on 2.08% of the Te sites (5.4×10²⁰ cm⁻³)", "series": ["Dopants on 2.08% of the Te sites of 2H-MoTe₂ (5.4×10²⁰ cm⁻³)", "S on Te in 2H-MoTe₂"], "host": {"name": "2H-MoTe₂", "space_group": "P6_3/mmc", "conventional_vectors_ang": {"a": [3.542, 0.0, 0.0], "b": [-1.771, 3.068, 0.0], "c": [0.0, 0.0, 14.181]}, "about": "Its lattice was relaxed beforehand in our DFT code, with r²SCAN+rVV10. It's the bulk layered crystal, and not a monolayer. Where the cell has several layers, only one holds a dopant.", "conduction_edge_at": "0.58 of the way from Γ to K", "valence_edge_at": "Γ"}, "cell": {"about": "One neutral dopant in a periodic cell with the undoped lattice, so the dopants form an ordered array, all of them substitutional, with no pairs, clusters or compensating defects. It doesn't show whether so much can be dissolved, or how much of it would be active in a real sample. In particular, one neutral dopant can't form a negative DX centre by taking another's electron.", "formula": "Mo24Te47S", "nearest_dopants_apart_ang": 12.3, "vectors_ang": [[0.0, 12.271, 0.0], [-10.627, 6.135, 0.0], [0.0, 0.0, 14.181]]}, "structure": {"method": "r²SCAN+rVV10 in VASP 6.6.1 (our patched build), on a k-mesh of 3×3×3, through Γ, with our own optimiser. PBEsol first relaxed 6 starts with no symmetry in a cell of 72 atoms: the dopant on its site, with its neighbours moved out or in, with a bond broken in either of two ways, and shaken. r²SCAN+rVV10 then relaxed the lowest few there, each with the symmetry that it nearly had, and the best once more with no symmetry and a bond stretched. A form with less symmetry is taken only if it's lower by about 0.03 eV. In r²SCAN+rVV10, a dopant whose valence differs from the replaced atom's began with a moment, and unless one is given lost it, or was lower without it. A hybrid's own relaxation, which wasn't run, might trap a carrier that this leaves free.", "site": "Te site, beside 3 Mo", "point_group": "3m", "keeps_the_site's_symmetry": true, "dopant's_move_ang": 0.39, "bonds_ang": ["Mo 2.417", "Mo 2.417", "Mo 2.417"], "the_replaced_atom's_bonds_ang": ["Mo 2.722", "Mo 2.722", "Mo 2.722"], "atoms_near_the_dopant_ang": ["S 0.000 0.000 0.000", "Mo 0.000 1.948 1.430", "Mo -1.687 -0.974 1.430", "Mo 1.687 -0.974 1.430", "Te 0.000 0.000 3.336", "Te -1.740 3.024 -0.382", "Te 3.489 -0.005 -0.382", "Te 1.740 3.024 -0.382", "Te -1.749 -3.019 -0.382", "Te -3.489 -0.005 -0.382", "Te 1.749 -3.019 -0.382"]}, "lattice_strain": {"method": "r²SCAN+rVV10 in VASP 6.6.1 (our patched build): the doped cell's stress, less the undoped cell's and corrected for the plane waves' cutoff and the forces left on its atoms, over the host's stiffness. This is the strain that would free the cell, to first order, averaged over the dopant's orientations. It includes the free carriers' own effect. The bands below are at the undoped lattice, and the gap's further change is the undoped host's under this strain, in r²SCAN+rVV10.", "known_error": "Against measured lattices, for 17 dopants in Si, Ge, diamond, GaAs, GaSb and two oxides, the median error in the strain over the dopants' density was 0.25 Å³, or 9%, with every sign right, which passed our check. In those oxides, Nb's in SrTiO₃ was 1% too large, and Sn's in In₂O₃ 37% too small. It has no layered host.", "mean_linear_strain_percent": -0.162, "by_axis_percent": {"across c": -0.247, "along c": 0.008}, "linear_strain_over_the_dopants'_density_ang3": -2.99, "gap's_further_change_eV": 0.007}, "bands": {"method": "Each method is a self-consistent run in VASP 6.6.1 (our patched build) on the structure above, with a Gaussian smearing of 0.08 eV and no spin–orbit coupling. Our own script unfolds its orbitals by projecting them on the host's Bloch states. A doped cell's band edge is where most of the weight of the host's edge state has gone, so the dopant's own states may lie in the gap beyond it. Where the dopant splits degenerate states, an edge or valley is the mean of those that fold onto one k-point of the cell. Changes are from the same cell with no dopant, and an edge's own shift is against the mean potential at the cores of the host's atoms beyond the dopant's neighbours. A share on an atom is that of the weight within all the atoms' spheres. Carriers count as free where over half of their orbital (or 35%, if that gives a whole number of them) lies on the host's few states nearest the edge, or nearly all on its nearest dozen, and the edge itself holds some. Two filled orbitals that share one such state evenly count as one. The plane waves reach 330 eV, with the PAW files Mo_sv, S_GW and Te_GW. The array folds host states near the conduction edge onto each other, and the dopant's self-consistent potential mixes them. The scattering potential is the root-mean-square matrix element between those that first become nearly level, about 0.02 eV from the edge and 0.59 Å⁻¹ apart, times the cell's volume. Where a second band is nearly level at the same wavevector, the mean includes the element with it too, which may be zero by symmetry. In the Born approximation the rate of scattering between them goes as its square. It isn't a mobility, and says nothing of scattering between other states. It's left out where the dopant mixes them strongly with further levels.", "known_error": "For 11 isovalent dopants in tetrahedral hosts and In₂O₃, HSE06's change of gap, with the lattice free, always had the measured sign, and a median error of 0.02 eV, or 18% (15 to 34% in the meta-GGAs). It missed our check on the differences between one host's dopants. In our tests on F in ZnO and Al in Si, a cutoff of 620 eV with finer grids moved the meta-GGAs' change of gap, Fermi level and mass by at most 1%. For Al in 54 atoms of Si, a finer k-mesh moved HSE06's by 3%, 1% and under 1%. The array's shape matters. For 147 dopants in two shapes of cell, scaled to one concentration, r²SCAN's change of gap differed by a median of 0.012 eV (28% of it), and for one in ten by over 0.04 eV, or more than its own size.", "HSE06, a screened hybrid": {"k_mesh": "2×2×2, shifted off Γ", "spin": "It was run without spin.", "outcome": "It gives no free carriers.", "undoped_gap_eV": 1.18, "gap_change_eV": -0.004, "conduction_edge": {"shift_eV": 0.014, "weight_kept_percent": 96, "on_the_dopant_percent": 0.3}, "valence_edge": {"shift_eV": 0.018, "weight_kept_percent": 99, "on_the_dopant_percent": 0.9}, "gap_between_the_cell's_filled_and_empty_bands_at_the_k_points_run_eV": 1.176, "next_valleys": [{"band": "conduction", "at": "K", "from_the_edge_when_undoped_eV": 0.176, "change_eV": -0.036}, {"band": "valence", "at": "K", "from_the_edge_when_undoped_eV": 0.052, "change_eV": 0.03}], "conduction_band_at_the_level_that_one_electron_for_each_dopant_would_reach": {"slope_over_the_undoped_band's": 0.98, "at_each_pair_of_k_points": [0.97, 0.98], "with_only_the_seven_nearest_put_down_to_the_array": 0.97, "with_the_array's_own_slowing": 0.93, "weight_kept_percent": 93, "on_the_dopant_percent": 0.3, "on_the_replaced_atom_when_undoped_percent": 0.5}, "scattering_potential_for_electrons_eV_ang3": 3.0}, "r²SCAN, a meta-GGA": {"k_mesh": "5×5×5, through Γ", "spin": "It was run without spin.", "outcome": "It gives no free carriers.", "undoped_gap_eV": 0.878, "gap_change_eV": -0.009, "conduction_edge": {"shift_eV": 0.011, "weight_kept_percent": 96, "on_the_dopant_percent": 0.4}, "valence_edge": {"shift_eV": 0.02, "weight_kept_percent": 98, "on_the_dopant_percent": 1.0}, "gap_between_the_cell's_filled_and_empty_bands_at_the_k_points_run_eV": 0.868, "next_valleys": [{"band": "conduction", "at": "K", "from_the_edge_when_undoped_eV": 0.139, "change_eV": -0.03}, {"band": "valence", "at": "K", "from_the_edge_when_undoped_eV": 0.071, "change_eV": 0.032}], "conduction_band_at_the_level_that_one_electron_for_each_dopant_would_reach": {"slope_over_the_undoped_band's": 0.98, "at_each_pair_of_k_points": [0.98, 0.98], "with_only_the_seven_nearest_put_down_to_the_array": 0.97, "with_the_array's_own_slowing": 0.91, "weight_kept_percent": 87, "on_the_dopant_percent": 0.3, "on_the_replaced_atom_when_undoped_percent": 0.5}}, "TASK, a meta-GGA made for band gaps": {"k_mesh": "5×5×5, through Γ", "spin": "It was run without spin.", "outcome": "It gives no free carriers.", "undoped_gap_eV": 1.085, "gap_change_eV": -0.02, "conduction_edge": {"shift_eV": 0.001, "weight_kept_percent": 66, "on_the_dopant_percent": 0.3}, "valence_edge": {"shift_eV": 0.021, "weight_kept_percent": 98, "on_the_dopant_percent": 1.0}, "gap_between_the_cell's_filled_and_empty_bands_at_the_k_points_run_eV": 1.03, "next_valleys": [{"band": "conduction", "at": "K", "from_the_edge_when_undoped_eV": 0.027, "change_eV": -0.021}, {"band": "valence", "at": "K", "from_the_edge_when_undoped_eV": 0.038, "change_eV": 0.034}], "scattering_potential_for_electrons_eV_ang3": 9.0}, "LAK, a meta-GGA made for gaps and bonding": {"k_mesh": "5×5×5, through Γ", "spin": "It was run without spin.", "outcome": "It gives no free carriers.", "undoped_gap_eV": 0.942, "gap_change_eV": -0.011, "conduction_edge": {"shift_eV": 0.01, "weight_kept_percent": 96, "on_the_dopant_percent": 0.4}, "valence_edge": {"shift_eV": 0.02, "weight_kept_percent": 99, "on_the_dopant_percent": 1.0}, "gap_between_the_cell's_filled_and_empty_bands_at_the_k_points_run_eV": 0.931, "next_valleys": [{"band": "conduction", "at": "K", "from_the_edge_when_undoped_eV": 0.172, "change_eV": -0.03}, {"band": "valence", "at": "K", "from_the_edge_when_undoped_eV": 0.025, "change_eV": 0.034}], "conduction_band_at_the_level_that_one_electron_for_each_dopant_would_reach": {"slope_over_the_undoped_band's": 0.98, "at_each_pair_of_k_points": [0.97, 0.98], "with_only_the_seven_nearest_put_down_to_the_array": 0.97, "with_the_array's_own_slowing": 0.94, "weight_kept_percent": 93, "on_the_dopant_percent": 0.4, "on_the_replaced_atom_when_undoped_percent": 0.5}, "scattering_potential_for_electrons_eV_ang3": 2.0}, "agreement": "The methods agree on the number of free carriers. At the undoped lattice the gap changes by no more than 0.01 eV in HSE06 and r²SCAN, and narrows in TASK and LAK."}, "run_times": ["PBEsol relaxation of a doped cell in VASP, 6 runs (72 atoms): 1,186 to 2,375 s each on 8 vCPUs (AMD EPYC, Intel Xeon).", "r²SCAN+rVV10 relaxation of a doped cell in VASP, 2 runs (72 atoms): 1,560 to 3,122 s each on 32 vCPUs (AMD EPYC).", "r²SCAN+rVV10 stress of the doped cell in VASP (72 atoms): 5,599 s on 32 vCPUs (AMD EPYC).", "r²SCAN+rVV10 stress of the undoped cell in VASP (72 atoms): 1,830 s on 32 vCPUs (AMD EPYC).", "r²SCAN bands of the doped cell in VASP (72 atoms): 2,006 s on 32 vCPUs (Intel Xeon).", "r²SCAN bands of the undoped cell in VASP (72 atoms): 1,445 s on 32 vCPUs (Intel Xeon).", "TASK bands of the doped cell in VASP (72 atoms): 1,648 s on 32 vCPUs (AMD EPYC).", "TASK bands of the undoped cell in VASP (72 atoms): 1,427 s on 32 vCPUs (Intel Xeon).", "LAK bands of the doped cell in VASP (72 atoms): 3,176 s on 32 vCPUs (AMD EPYC).", "LAK bands of the undoped cell in VASP (72 atoms): 1,789 s on 32 vCPUs (AMD EPYC).", "HSE06 bands of the doped cell in VASP (72 atoms): 5,432 s on 32 vCPUs (AMD EPYC).", "HSE06 bands of the undoped cell in VASP (72 atoms): 11,011 s on 32 vCPUs (AMD EPYC)."]}